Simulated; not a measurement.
{"material": "Ag on diamond(110)", "family": "contacts to diamond", "design": {"semiconductor": "diamond", "face": "(110)", "contact": "Ag", "termination": null}, "name": "Ag on diamond(110)", "semiconductor": "diamond", "semiconductor_face": "(110)", "contact": "Ag", "contact_structure": "fcc", "contact_space_group": "Fm-3m", "spin": "none, so any magnetic order is left out", "terminating_element": null, "segregated_element": null, "method": "Periodic cells of alternating semiconductor and contact, each with two interfaces and its own orientation of the contact, which takes the strain. The learned potential PET-MAD chose each cell's endings and arrangement. Our DFT code then relaxed all but the semiconductor's middle in r²SCAN (PAW, 480 eV). A barrier joins r²SCAN's Fermi level to the bulk's HSE06 band edges through the electrostatic potential in that middle, with spin–orbit coupling in the valence edge. It and the interface energy are means of the cell's two interfaces. The interface energy is against the bulk semiconductor and the strained contact, whose strain energy is the learned potential's, at the chemical potentials given, which are in the middle of any range that is left free, and against the pure element for any added atoms. That with no reservoir has each cell at the potentials that favour it least, of those that the two crystals allow. A relaxation has settled once its forces are under 0.12 eV/Å and the next step promises under 0.03 eV, or once they are under 0.35 eV/Å and two steps have gained under 0.03 eV.", "check_against_measurements": {"summary": "This method failed its comparison with measurements on such contacts. Against published hole barriers of 38 contacts on bare or terminated diamond, it was 0.62 eV off (root mean square), and 0.31 eV too high on average. The difference between two contacts or terminations was 0.66 eV off, which ties with the 0.67 eV of predicting none. Compounds and interface energies are unchecked. That comparison came before terminated faces were made to keep their order, and a rerun of most of those cases was no better. The calculated gap is 5.30 eV, against a measured 5.47 (as quoted by Baumann and Nemanich, Journal of Applied Physics 83, 2072, 1998). So these values are this method's, and aren't known to be a real contact's.", "properties": {}}, "notes": ["every interface is clean and at 0 K; the search lets the outer 3 to 4 Å of each crystal mix, which for a reactive metal can take up most or all of the contact, as that may be only 11 Å thick", "the search is short and can miss the lowest arrangement, and the barriers have no image lowering or band bending", "the k-mesh is shifted to leave out the zone's centre, so states at a band's very edge aren't sampled; a negative barrier means that the Fermi level lies in the band, and its size is rough", "VASP supplied the band edges' small steps from the k-mesh to the true extrema, and the spin–orbit shift"], "electron_barrier_eV": 3.75, "hole_barrier_eV": 1.55, "hse06_band_gap_eV": 5.3, "interface_energy_J_per_m2": 5.25, "interface_energy_with_no_reservoir_J_per_m2": 5.25, "values_are": "means over the cells", "cells_without_a_result": 0, "barrier_standard_error_eV": 0.1, "barrier_standard_error_is": "from the 0.14 eV by which such a contact's cells usually scatter", "chemical_potentials_against_the_elements_eV": {"C": 0.0, "Ag": 0.0}, "cells": [{"contact_face": "(111)", "contact_strains_percent": [0.1, -1.9], "area_angstrom2": 35.9, "formula": "C96Ag30", "electron_barrier_eV": 3.83, "hole_barrier_eV": 1.47, "interface_energy_J_per_m2": 5.15, "k_mesh": [6, 4, 1], "largest_force_eV_per_angstrom": 0.258, "relaxation_settled": true, "thickest_mixed_layer_angstrom": 0.0, "contact_atoms": 30, "contact_atoms_over_3.6_angstrom_from_the_semiconductors": 20, "structure_from_the_learned_potential": {"lattice_angstrom": [[-5.035, 0.0, 0.0], [-2.518, -7.121, 0.0], [3.057, 1.727, 29.866]], "species": ["Ag", "Ag", "Ag", "Ag", "Ag", "Ag", "Ag", "Ag", "Ag", "Ag", "C", "C", "C", "C", "C", "C", "C", "C", "C", "C", "C", "C", "C", "C", "C", "C", "C", "C", "C", "C", "C", "C", "C", "C", "C", "C", "C", "C", "C", "C", "C", "C", "C", "C", "C", "C", "C", "C", "C", "C", "C", "C", "C", "C", "C", "C", "C", "C", "C", "C", "C", "C", "C", "C", "C", "C", "C", "C", "C", "C", "C", "C", "C", "C", "C", "C", "C", "C", "C", "C", "C", "C", "C", "C", "C", "C", "C", "C", "C", "C", "C", "C", "C", "C", "C", "C", "C", "C", "C", "C", "C", "C", "C", "C", "C", "C", "Ag", "Ag", "Ag", "Ag", "Ag", "Ag", "Ag", "Ag", "Ag", "Ag", "Ag", "Ag", "Ag", "Ag", "Ag", "Ag", "Ag", "Ag", "Ag", "Ag"], "cartesian_positions_angstrom": [[-5.271, -5.948, -11.38], [-5.294, -3.085, -11.359], [-0.246, -0.223, -11.339], [-2.741, -1.68, -11.332], [-2.738, -4.504, -11.315], [-4.43, -4.488, -9.072], [-4.427, -1.695, -9.066], [-1.926, -0.194, -8.968], [-6.897, -6.007, -8.966], [-1.908, -3.108, -8.765], [-2.509, -0.952, -6.869], [-6.299, -5.28, -6.863], [-2.505, -4.5, -6.861], [-1.271, -1.736, -6.852], [-5.032, -4.535, -6.835], [-3.78, -1.692, -6.829], [-3.778, -5.24, -6.818], [-5.038, -0.992, -6.827], [-3.773, -6.255, -5.693], [-5.037, -3.534, -5.686], [-5.033, -7.105, -5.687], [-2.52, -7.099, -5.696], [-3.774, -2.693, -5.687], [-6.295, -6.248, -5.688], [-2.517, -3.543, -5.673], [-1.262, -2.691, -5.673], [-3.778, -1.779, -4.41], [-2.52, -0.891, -4.408], [-3.774, -5.339, -4.41], [-2.518, -4.452, -4.404], [-1.258, -1.777, -4.405], [-5.033, -4.451, -4.41], [-5.034, -0.89, -4.41], [-6.292, -5.344, -4.407], [-5.036, -3.561, -3.147], [-6.294, -6.231, -3.147], [-2.518, -3.561, -3.147], [-3.777, -6.231, -3.147], [-2.518, 0.0, -3.147], [-3.777, -2.67, -3.147], [0.0, 0.0, -3.147], [-1.259, -2.67, -3.147], [-3.777, -1.78, -1.888], [-5.036, -4.451, -1.888], [-1.259, -1.78, -1.888], [-2.518, -4.451, -1.888], [-3.777, -5.341, -1.888], [-2.518, -0.89, -1.888], [-6.294, -5.341, -1.888], [-5.036, -0.89, -1.888], [-2.518, 0.0, -0.629], [-3.777, -2.67, -0.629], [0.0, 0.0, -0.629], [-1.259, -2.67, -0.629], [-2.518, -3.561, -0.629], [-3.777, -6.231, -0.629], [-5.036, -3.561, -0.629], [-6.294, -6.231, -0.629], [-3.777, -5.341, 0.629], [-2.518, -0.89, 0.629], [-6.294, -5.341, 0.629], [-5.036, -0.89, 0.629], [-1.259, -1.78, 0.629], [-2.518, -4.451, 0.629], [-3.777, -1.78, 0.629], [-5.036, -4.451, 0.629], [-2.518, -3.561, 1.888], [-3.777, -6.231, 1.888], [-5.036, -3.561, 1.888], [-6.294, -6.231, 1.888], [0.0, 0.0, 1.888], [-1.259, -2.67, 1.888], [-2.518, 0.0, 1.888], [-3.777, -2.67, 1.888], [-1.259, -1.78, 3.147], [-2.518, -4.451, 3.147], [-3.777, -1.78, 3.147], [-5.036, -4.451, 3.147], [-6.294, -5.341, 3.147], [-5.036, -0.89, 3.147], [-3.777, -5.341, 3.147], [-2.518, -0.89, 3.147], [-6.294, -6.232, 4.407], [-2.515, -7.118, 4.403], [-1.254, -2.673, 4.403], [-2.512, -3.558, 4.405], [-5.03, -3.56, 4.405], [-3.769, -2.673, 4.408], [-5.036, -7.116, 4.408], [-3.774, -6.23, 4.403], [-1.251, -1.76, 5.668], [-5.031, -0.908, 5.666], [-6.291, -5.314, 5.687], [-3.768, -5.316, 5.677], [-2.511, -0.911, 5.681], [-5.032, -4.472, 5.68], [-3.774, -1.757, 5.683], [-2.507, -4.475, 5.687], [-6.283, -6.332, 6.812], [-2.508, -3.459, 6.813], [-5.026, -7.034, 6.828], [-3.765, -2.758, 6.828], [-2.518, -7.077, 6.85], [-1.237, -2.717, 6.851], [-3.756, -6.29, 6.854], [-5.034, -3.503, 6.858], [-0.599, -1.341, 8.756], [-3.158, -5.56, 8.957], [-5.611, -4.246, 8.957], [-5.63, -7.072, 9.064], [-3.117, -2.743, 9.061], [-7.321, -7.06, 11.306], [-2.258, -4.219, 11.331], [-4.801, -2.763, 11.326], [-2.246, -1.356, 11.354], [-4.786, -5.616, 11.372], [-1.41, -2.785, 13.729], [-3.932, -1.353, 13.726], [-3.927, -7.055, 13.735], [-6.452, -5.633, 13.732], [-3.927, -4.199, 13.73], [-5.584, -4.204, 16.128], [-3.075, -2.781, 16.126], [-0.552, -1.362, 16.134], [-5.592, -7.052, 16.132], [-3.074, -5.638, 16.13]]}, "structure_relaxed_in_r2scan": {"lattice_angstrom": [[-5.035, 0.0, 0.0], [-2.518, -7.121, 0.0], [3.072, 1.762, 29.798]], "species": ["Ag", "Ag", "Ag", "Ag", "Ag", "Ag", "Ag", "Ag", "Ag", "Ag", "C", "C", "C", "C", "C", "C", "C", "C", "C", "C", "C", "C", "C", "C", "C", "C", "C", "C", "C", "C", "C", "C", "C", "C", "C", "C", "C", "C", "C", "C", "C", "C", "C", "C", "C", "C", "C", "C", "C", "C", "C", "C", "C", "C", "C", "C", "C", "C", "C", "C", "C", "C", "C", "C", "C", "C", "C", "C", "C", "C", "C", "C", "C", "C", "C", "C", "C", "C", "C", "C", "C", "C", "C", "C", "C", "C", "C", "C", "C", "C", "C", "C", "C", "C", "C", "C", "C", "C", "C", "C", "C", "C", "C", "C", "C", "C", "Ag", "Ag", "Ag", "Ag", "Ag", "Ag", "Ag", "Ag", "Ag", "Ag", "Ag", "Ag", "Ag", "Ag", "Ag", "Ag", "Ag", "Ag", "Ag", "Ag"], "cartesian_positions_angstrom": [[-5.28, -5.939, -11.344], [-5.303, -3.075, -11.332], [-0.256, -0.216, -11.314], [-2.741, -1.666, -11.296], [-2.743, -4.493, -11.281], [-4.441, -4.477, -9.052], [-4.422, -1.713, -9.044], [-1.916, -0.167, -8.92], [-6.918, -6.039, -8.919], [-1.913, -3.109, -8.7], [-2.51, -0.951, -6.829], [-6.293, -5.282, -6.831], [-2.497, -4.496, -6.833], [-1.273, -1.737, -6.826], [-5.023, -4.527, -6.824], [-3.781, -1.706, -6.818], [-3.769, -5.255, -6.823], [-5.034, -0.976, -6.821], [-3.773, -6.252, -5.686], [-5.031, -3.543, -5.676], [-5.031, -7.101, -5.673], [-2.518, -7.098, -5.684], [-3.769, -2.697, -5.676], [-6.294, -6.252, -5.675], [-2.508, -3.544, -5.656], [-1.256, -2.697, -5.656], [-3.776, -1.775, -4.404], [-2.514, -0.891, -4.404], [-3.772, -5.342, -4.406], [-2.515, -4.458, -4.398], [-1.256, -1.777, -4.401], [-5.032, -4.459, -4.401], [-5.034, -0.891, -4.407], [-6.292, -5.343, -4.406], [-5.036, -3.561, -3.147], [-6.294, -6.231, -3.147], [-2.518, -3.561, -3.147], [-3.777, -6.231, -3.147], [-2.518, 0.0, -3.147], [-3.777, -2.67, -3.147], [0.0, 0.0, -3.147], [-1.259, -2.67, -3.147], [-3.777, -1.78, -1.888], [-5.036, -4.451, -1.888], [-1.259, -1.78, -1.888], [-2.518, -4.451, -1.888], [-3.777, -5.341, -1.888], [-2.518, -0.89, -1.888], [-6.294, -5.341, -1.888], [-5.036, -0.89, -1.888], [-2.518, 0.0, -0.629], [-3.777, -2.67, -0.629], [0.0, 0.0, -0.629], [-1.259, -2.67, -0.629], [-2.518, -3.561, -0.629], [-3.777, -6.231, -0.629], [-5.036, -3.561, -0.629], [-6.294, -6.231, -0.629], [-3.777, -5.341, 0.629], [-2.518, -0.89, 0.629], [-6.294, -5.341, 0.629], [-5.036, -0.89, 0.629], [-1.259, -1.78, 0.629], [-2.518, -4.451, 0.629], [-3.777, -1.78, 0.629], [-5.036, -4.451, 0.629], [-2.518, -3.561, 1.888], [-3.777, -6.231, 1.888], [-5.036, -3.561, 1.888], [-6.294, -6.231, 1.888], [0.0, 0.0, 1.888], [-1.259, -2.67, 1.888], [-2.518, 0.0, 1.888], [-3.777, -2.67, 1.888], [-1.259, -1.78, 3.147], [-2.518, -4.451, 3.147], [-3.777, -1.78, 3.147], [-5.036, -4.451, 3.147], [-6.294, -5.341, 3.147], [-5.036, -0.89, 3.147], [-3.777, -5.341, 3.147], [-2.518, -0.89, 3.147], [-6.293, -6.227, 4.409], [-2.513, -7.114, 4.399], [-1.258, -2.67, 4.405], [-2.515, -3.557, 4.403], [-5.036, -3.556, 4.4], [-3.774, -2.67, 4.408], [-5.033, -7.111, 4.402], [-3.771, -6.225, 4.408], [-1.256, -1.752, 5.661], [-5.038, -0.902, 5.661], [-6.29, -5.312, 5.687], [-3.768, -5.312, 5.677], [-2.516, -0.901, 5.68], [-5.032, -4.464, 5.673], [-3.777, -1.751, 5.682], [-2.509, -4.467, 5.684], [-6.294, -6.311, 6.824], [-2.521, -3.471, 6.824], [-5.042, -7.04, 6.829], [-3.774, -2.74, 6.824], [-2.53, -7.071, 6.838], [-1.248, -2.709, 6.832], [-3.771, -6.285, 6.831], [-5.044, -3.494, 6.831], [-0.6, -1.336, 8.702], [-3.146, -5.527, 8.92], [-5.63, -4.276, 8.926], [-5.624, -7.087, 9.055], [-3.126, -2.73, 9.048], [-7.322, -7.074, 11.284], [-2.256, -4.229, 11.317], [-4.806, -2.779, 11.301], [-2.244, -1.371, 11.336], [-4.784, -5.628, 11.348], [-1.403, -2.775, 13.718], [-3.922, -1.344, 13.71], [-3.914, -7.046, 13.714], [-6.444, -5.624, 13.718], [-3.918, -4.19, 13.713], [-5.585, -4.185, 16.084], [-3.079, -2.763, 16.089], [-0.554, -1.343, 16.093], [-5.591, -7.034, 16.085], [-3.076, -5.62, 16.09]]}}, {"contact_face": "(110)", "contact_strains_percent": [0.1, 0.1], "area_angstrom2": 35.9, "formula": "C96Ag27", "electron_barrier_eV": 3.67, "hole_barrier_eV": 1.62, "interface_energy_J_per_m2": 5.36, "k_mesh": [6, 4, 1], "largest_force_eV_per_angstrom": 0.236, "relaxation_settled": true, "thickest_mixed_layer_angstrom": 0.0, "contact_atoms": 27, "contact_atoms_over_3.6_angstrom_from_the_semiconductors": 17, "structure_from_the_learned_potential": {"lattice_angstrom": [[5.035, 0.0, 0.0], [0.0, 7.121, 0.0], [0.389, -0.584, 29.151]], "species": ["Ag", "Ag", "Ag", "Ag", "Ag", "Ag", "Ag", "Ag", "Ag", "C", "C", "C", "C", "C", "C", "C", "C", "C", "C", "C", "C", "C", "C", "C", "C", "C", "C", "C", "C", "C", "C", "C", "C", "C", "C", "C", "C", "C", "C", "C", "C", "C", "C", "C", "C", "C", "C", "C", "C", "C", "C", "C", "C", "C", "C", "C", "C", "C", "C", "C", "C", "C", "C", "C", "C", "C", "C", "C", "C", "C", "C", "C", "C", "C", "C", "C", "C", "C", "C", "C", "C", "C", "C", "C", "C", "C", "C", "C", "C", "C", "C", "C", "C", "C", "C", "C", "C", "C", "C", "C", "C", "C", "C", "C", "C", "Ag", "Ag", "Ag", "Ag", "Ag", "Ag", "Ag", "Ag", "Ag", "Ag", "Ag", "Ag", "Ag", "Ag", "Ag", "Ag", "Ag", "Ag"], "cartesian_positions_angstrom": [[4.85, 5.185, -11.667], [1.476, 2.823, -11.67], [3.164, 0.443, -11.606], [2.35, 5.217, -10.208], [0.646, 0.445, -10.215], [3.976, 2.793, -10.212], [4.86, 5.136, -8.866], [1.467, 2.874, -8.869], [3.163, 0.444, -8.687], [3.767, 1.823, -6.898], [2.546, 6.187, -6.908], [0.003, 2.569, -6.838], [1.275, 5.445, -6.831], [2.515, 2.589, -6.824], [3.797, 5.424, -6.816], [0.014, 6.129, -6.761], [1.263, 1.881, -6.756], [5.038, 3.581, -5.695], [1.269, 4.428, -5.696], [2.524, 3.588, -5.684], [5.037, 0.043, -5.683], [1.27, 0.849, -5.674], [3.779, 4.422, -5.681], [2.53, 0.007, -5.678], [3.777, 0.881, -5.676], [1.257, 5.339, -4.406], [2.52, 2.672, -4.397], [0.006, 2.669, -4.401], [2.518, 6.224, -4.401], [1.265, 1.785, -4.393], [3.78, 1.782, -4.403], [5.034, 6.226, -4.405], [3.778, 5.339, -4.392], [0.0, 0.0, -3.147], [3.777, 4.451, -3.147], [0.0, 3.561, -3.147], [3.777, 0.89, -3.147], [2.518, 0.0, -3.147], [1.259, 4.451, -3.147], [2.518, 3.561, -3.147], [1.259, 0.89, -3.147], [1.259, 1.78, -1.888], [0.0, 6.231, -1.888], [1.259, 5.341, -1.888], [0.0, 2.67, -1.888], [3.777, 1.78, -1.888], [2.518, 6.231, -1.888], [3.777, 5.341, -1.888], [2.518, 2.67, -1.888], [2.518, 3.561, -0.629], [1.259, 0.89, -0.629], [2.518, 0.0, -0.629], [1.259, 4.451, -0.629], [0.0, 3.561, -0.629], [3.777, 0.89, -0.629], [0.0, 0.0, -0.629], [3.777, 4.451, -0.629], [3.777, 5.341, 0.629], [2.518, 2.67, 0.629], [3.777, 1.78, 0.629], [2.518, 6.231, 0.629], [1.259, 5.341, 0.629], [0.0, 2.67, 0.629], [1.259, 1.78, 0.629], [0.0, 6.231, 0.629], [0.0, 0.0, 1.888], [3.777, 4.451, 1.888], [0.0, 3.561, 1.888], [3.777, 0.89, 1.888], [2.518, 0.0, 1.888], [1.259, 4.451, 1.888], [2.518, 3.561, 1.888], [1.259, 0.89, 1.888], [1.259, 1.78, 3.147], [0.0, 6.231, 3.147], [1.259, 5.341, 3.147], [0.0, 2.67, 3.147], [3.777, 1.78, 3.147], [2.518, 6.231, 3.147], [3.777, 5.341, 3.147], [2.518, 2.67, 3.147], [2.518, -0.004, 4.4], [5.03, 3.564, 4.401], [1.253, 4.453, 4.4], [3.774, 0.887, 4.399], [1.257, 0.886, 4.401], [2.512, 3.562, 4.399], [3.772, 4.449, 4.402], [-0.004, 0.002, 4.404], [0.0, 2.631, 5.681], [2.515, 6.202, 5.692], [2.516, 2.66, 5.676], [1.26, 1.795, 5.675], [3.774, 1.819, 5.68], [1.259, 5.369, 5.688], [3.773, 5.359, 5.697], [0.001, 6.21, 5.695], [5.026, 3.668, 6.759], [3.775, 0.783, 6.759], [2.522, 0.078, 6.829], [1.245, 4.371, 6.827], [3.77, 4.358, 6.846], [-0.002, 0.096, 6.839], [2.501, 3.613, 6.896], [1.268, 0.842, 6.901], [1.89, 2.225, 8.686], [3.579, 6.915, 8.876], [0.191, 4.656, 8.876], [1.07, 7.0, 10.216], [2.698, 4.573, 10.217], [4.401, 2.225, 10.224], [1.879, 2.229, 11.612], [3.567, 6.969, 11.678], [0.194, 4.609, 11.676], [4.393, 2.23, 13.126], [1.047, 6.986, 13.135], [2.712, 4.597, 13.132], [1.873, 2.233, 14.57], [3.558, 6.978, 14.589], [0.198, 4.606, 14.579], [4.386, 2.224, 16.022], [1.038, 6.981, 16.033], [2.721, 4.614, 16.027]]}, "structure_relaxed_in_r2scan": {"lattice_angstrom": [[5.035, 0.0, 0.0], [0.0, 7.121, 0.0], [0.384, -0.559, 29.032]], "species": ["Ag", "Ag", "Ag", "Ag", "Ag", "Ag", "Ag", "Ag", "Ag", "C", "C", "C", "C", "C", "C", "C", "C", "C", "C", "C", "C", "C", "C", "C", "C", "C", "C", "C", "C", "C", "C", "C", "C", "C", "C", "C", "C", "C", "C", "C", "C", "C", "C", "C", "C", "C", "C", "C", "C", "C", "C", "C", "C", "C", "C", "C", "C", "C", "C", "C", "C", "C", "C", "C", "C", "C", "C", "C", "C", "C", "C", "C", "C", "C", "C", "C", "C", "C", "C", "C", "C", "C", "C", "C", "C", "C", "C", "C", "C", "C", "C", "C", "C", "C", "C", "C", "C", "C", "C", "C", "C", "C", "C", "C", "C", "Ag", "Ag", "Ag", "Ag", "Ag", "Ag", "Ag", "Ag", "Ag", "Ag", "Ag", "Ag", "Ag", "Ag", "Ag", "Ag", "Ag", "Ag"], "cartesian_positions_angstrom": [[4.848, 5.166, -11.643], [1.49, 2.81, -11.651], [3.169, 0.428, -11.584], [2.346, 5.2, -10.17], [0.65, 0.43, -10.172], [3.997, 2.779, -10.18], [4.856, 5.117, -8.853], [1.488, 2.858, -8.862], [3.169, 0.437, -8.66], [3.758, 1.83, -6.851], [2.534, 6.185, -6.858], [-0.007, 2.567, -6.803], [1.267, 5.444, -6.81], [2.504, 2.604, -6.796], [3.789, 5.417, -6.801], [0.005, 6.142, -6.767], [1.256, 1.875, -6.764], [5.028, 3.584, -5.689], [1.257, 4.432, -5.687], [2.518, 3.592, -5.674], [5.033, 0.041, -5.675], [1.267, 0.847, -5.682], [3.775, 4.43, -5.677], [2.526, 0.008, -5.663], [3.772, 0.879, -5.663], [1.262, 5.344, -4.404], [2.517, 2.667, -4.4], [0.001, 2.668, -4.406], [2.519, 6.226, -4.399], [1.259, 1.781, -4.405], [3.778, 1.785, -4.399], [5.037, 6.226, -4.402], [3.779, 5.342, -4.4], [0.0, 0.0, -3.147], [3.777, 4.451, -3.147], [0.0, 3.561, -3.147], [3.777, 0.89, -3.147], [2.518, 0.0, -3.147], [1.259, 4.451, -3.147], [2.518, 3.561, -3.147], [1.259, 0.89, -3.147], [1.259, 1.78, -1.888], [0.0, 6.231, -1.888], [1.259, 5.341, -1.888], [0.0, 2.67, -1.888], [3.777, 1.78, -1.888], [2.518, 6.231, -1.888], [3.777, 5.341, -1.888], [2.518, 2.67, -1.888], [2.518, 3.561, -0.629], [1.259, 0.89, -0.629], [2.518, 0.0, -0.629], [1.259, 4.451, -0.629], [0.0, 3.561, -0.629], [3.777, 0.89, -0.629], [0.0, 0.0, -0.629], [3.777, 4.451, -0.629], [3.777, 5.341, 0.629], [2.518, 2.67, 0.629], [3.777, 1.78, 0.629], [2.518, 6.231, 0.629], [1.259, 5.341, 0.629], [0.0, 2.67, 0.629], [1.259, 1.78, 0.629], [0.0, 6.231, 0.629], [0.0, 0.0, 1.888], [3.777, 4.451, 1.888], [0.0, 3.561, 1.888], [3.777, 0.89, 1.888], [2.518, 0.0, 1.888], [1.259, 4.451, 1.888], [2.518, 3.561, 1.888], [1.259, 0.89, 1.888], [1.259, 1.78, 3.147], [0.0, 6.231, 3.147], [1.259, 5.341, 3.147], [0.0, 2.67, 3.147], [3.777, 1.78, 3.147], [2.518, 6.231, 3.147], [3.777, 5.341, 3.147], [2.518, 2.67, 3.147], [2.514, 0.001, 4.4], [5.032, 3.562, 4.403], [1.254, 4.448, 4.398], [3.771, 0.889, 4.402], [1.251, 0.884, 4.398], [2.514, 3.566, 4.399], [3.775, 4.449, 4.407], [-0.008, 0.001, 4.407], [0.002, 2.63, 5.678], [2.508, 6.205, 5.678], [2.509, 2.662, 5.663], [1.263, 1.792, 5.662], [3.769, 1.823, 5.683], [1.254, 5.362, 5.678], [3.764, 5.362, 5.69], [-0.002, 6.205, 5.688], [5.025, 3.648, 6.771], [3.776, 0.798, 6.768], [2.526, 0.074, 6.798], [1.239, 4.374, 6.802], [3.764, 4.348, 6.811], [0.002, 0.101, 6.803], [2.495, 3.607, 6.856], [1.269, 0.843, 6.851], [1.87, 2.232, 8.662], [3.552, 6.931, 8.863], [0.183, 4.671, 8.856], [1.044, 7.008, 10.184], [2.695, 4.588, 10.175], [4.391, 2.236, 10.177], [1.874, 2.237, 11.587], [3.552, 6.976, 11.654], [0.194, 4.62, 11.647], [4.387, 2.238, 13.069], [1.044, 6.994, 13.085], [2.709, 4.601, 13.078], [1.868, 2.238, 14.515], [3.56, 6.986, 14.521], [0.196, 4.612, 14.518], [4.384, 2.231, 15.952], [1.041, 6.987, 15.968], [2.718, 4.624, 15.96]]}}], "run_times": ["structure search with the learned potential PET-MAD, 3 runs (90 to 126 atoms): 665 to 923 s each on 16 vCPUs (AMD EPYC).", "r²SCAN relaxation in our DFT code, 2 runs (123 to 126 atoms): 131 to 205 s each on 16 vCPUs (AMD EPYC).", "r²SCAN single point in our DFT code (126 atoms): 154 s on 16 vCPUs (AMD EPYC).", "r²SCAN single point in our DFT code (123 atoms): 105 s on 16 vCPUs (AMD EPYC)."]}